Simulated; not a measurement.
{"formula": "AuGeTe3", "space_group": "C2/m", "property": "Bader charges", "method": {"name": "r²SCAN+rVV10, with Bader's analysis of the density", "program": "our DFT code", "known_error": "In our tests on over 100 crystals, our DFT code's and VASP's mean charges of an element differed by 0.01 e in the median, and by about 0.3 e at most, in perchlorates, where our DFT code's match a calculation with all the electrons."}, "notes": ["Sites are numbered by element in the order of the structure's list, and are given only where an element's atoms differ by 0.05 e or more.", "A Bader charge is not an oxidation state: in a salt it's usually smaller, and in an alloy it also counts how the atoms share the space.", "Our own script averages the atoms' charges, and gives any maximum of the density on a bond between two like atoms of a non-metal or metalloid to those atoms.", "Electrons between the atoms, as in an electride, count as an atom's unless the density has a maximum there.", "The values leave out spin–orbit coupling."], "structure": {"cell": {"a": 14.225, "b": 4.039, "c": 10.725, "beta": 95.62}, "sites": [["Au", "4i", 0.1348, 0, 0.3848], ["Ge", "4i", 0.4333, 0, 0.2191], ["Te", "4i", 0.1349, 0, 0.9195], ["Te", "4i", 0.3624, 0, 0.4433], ["Te", "4i", 0.3813, 0, 0.7826]], "relaxed_in": "r²SCAN+rVV10", "starting_structure": "a calculated one from the Alexandria database"}, "values": {"mean_charges_e": {"Au": -0.22, "Ge": 0.37, "Te": -0.05}, "charges_of_unlike_sites_e": {"Te1": -0.25, "Te2": 0.02, "Te3": 0.08}, "mean_basin_volumes_Å3": {"Au": 25.3, "Ge": 21.2, "Te": 35.6}}, "ground_state": {"method": "r²SCAN+rVV10", "program": "our DFT code", "energy_above_hull_meV_per_atom": 67, "magnetic_order": "none"}, "run_times": {"this_property": ["Our DFT code, r²SCAN+rVV10 single point with Bader charges (10 atoms, 324 k-points): 14 s on 16 vCPUs (AMD EPYC)."]}}